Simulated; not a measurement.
{"formula": "Mn8N", "space_group": "I4/mmm", "property": "surface energy and work function", "of": {"face": "(1 0 1)", "terminations": ["N, with 3 Mn at 1.07 Å beneath it as cut", "3 Mn, with Mn at 0.25 Å beneath it as cut"]}, "method": {"name": "r²SCAN on a slab", "program": "dft", "known_error": "In our r²SCAN tests on four faces of Fe and Ni, work functions were 0.25 to 1.0 eV too low, and Fe's mean surface energy matched measurement; other magnets' are untested."}, "notes": ["The slab was started in the crystal's magnetic order, and no other was tried at the face.", "The surface stress is rough: in our test on one face of a metal, it went from 0.8 to 1.9 N/m with the mesh and the thickness.", "The moments are sizes, for each element's outermost atoms, however deep those lie. Each is within a sphere whose radius is about 0.4 of its atom's shortest bond, so a change in that bond at the face changes the value by that alone.", "The cut breaks 43.8 Mn–Mn (2.71 to 3.08 Å) and 10.9 Mn–N (1.94 to 2.05 Å) bonds per nm², for the two new faces together.", "The slab's two sides differ, so its energy and stress are their means, and any pair of numbers is in the order of the terminations.", "The slab is bare and stoichiometric. A learned potential (PET-OMat) chose its cut and starting positions, from which r²SCAN relaxed it, with its middle held. A reconstruction may have been missed, and no other thickness was tried.", "The remaining notes are on the crystal's structure and ground state.", "r²SCAN can give a metal moments that are too large, or that the real one lacks, and can choose the wrong order.", "r²SCAN's large moments on Mn made several metals' volumes over 5% too large in our tests."], "caution": "Some of these results are doubtful; see the notes after them.", "structure": {"cell": {"a": 6.128, "c": 6.517}, "sites": [["Mn", "4d", 0, 0.5, 0.25], ["Mn", "4e", 0, 0, 0.2977], ["Mn", "8h", 0.2362, 0.2362, 0], ["N", "2a", 0, 0, 0]], "relaxed_in": "r²SCAN", "starting_structure": "a guess, made by putting other elements into another crystal's structure, and relaxing or resizing it with learned potentials", "slab": {"atoms": 27, "thickness_A": 13.4, "surface_cell": {"a": 5.42, "b": 5.42, "gamma": 111.2}}}, "values": {"mean_surface_energy_J_per_m2": 1.45, "work_function_eV": [4.02, 4.31], "mean_tensile_surface_stress_averaged_over_directions_N_per_m": -0.2, "outer_atoms_move_out_from_slab_middle_A": [{"N": -1.12}, {"Mn": -0.06}], "moment_within_spheres_of_topmost_atoms_μB": [{"Mn": {"least": 3, "greatest": 3.48}}, {"Mn": 3.98}], "their_moment_within_spheres_in_the_crystal_μB": [{"Mn": {"least": 3.29, "greatest": 3.97}}, {"Mn": {"least": 3.29, "greatest": 3.97}}]}, "ground_state": {"method": "r²SCAN", "program": "dft", "energy_above_hull_meV_per_atom": 14, "magnetic_order": "ferrimagnetic"}, "notes_on_the_results": {"notes": ["Relaxing forms new Mn–N bonds of 2.03 Å in place of severed ones.", "It moves N atoms by up to 1.4 Å, so the values are of a face that has rearranged, and may no longer end as it was cut.", "Another cut of this face gives 1.38 J/m².", "The remaining notes are on the crystal's structure and ground state.", "The crystal's relaxation moved far from the starting structure.", "The crystal's relaxation began in space group Fm-3m with 9 atoms in the primitive cell, and didn't keep that symmetry.", "Against the structure on which the magnetic orders were first compared, the lowest one's relaxation strains the crystal by up to 17.3% and shifts atoms by up to 0.35 Å."]}, "run_times": {"this_property": ["The learned potential PET-OMat, first guess at the structure, which DFT may not use (9 atoms): 9 s on 4 vCPUs (AMD EPYC).", "The learned potential PET-OMat, screening and relaxations of candidate slabs, 3 runs (at most 96 atoms): from 45 s (1 face) to 2.4 min (12 faces) on 16 vCPUs (AMD EPYC), summing to 4.1 min.", "r²SCAN relaxation in a fixed cell, 4 runs (spin-polarised, cell with vacuum): from 1.7 min (36 atoms, 49 k-points, 6 steps) to 10 min (54 atoms, 28 k-points, 12 steps) on 16 vCPUs (Intel Xeon), summing to 19 min.", "r²SCAN single point, 8 runs (spin-polarised): from 39 s (9 atoms, 1,500 k-points) to 4.5 min (54 atoms, 60 k-points, cell with vacuum) on 16 vCPUs (Intel Xeon), summing to 17 min.", "Together these used 11 vCPU-hours.", "These runs were for 4 cuts of its faces together."]}}